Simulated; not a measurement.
{"formula": "MgWO4", "space_group": "P2/c", "property": "the optical frequencies, with the atoms that move in each", "method": {"name": "lattice dynamics at Γ, starting from the crystal as relaxed in PBE+D3", "program": "our DFT code", "run_in": "PBE+D3", "as_run": ["Our DFT code calculated the vibrations at Γ by perturbation theory in PBE+D3, for the relaxed crystal."], "in_general": "The harmonic frequencies at the zone centre of the primitive cell are calculated in the ground state's own method and magnetic order, for a metal or an insulator. They leave out the longitudinal shift, anharmonicity and the rest of the zone, so they can't show that a crystal is stable. Against 15 or more crystals' measurements, r²SCAN's and HSE06's highest frequency was typically 2 or 3% off, more if soft. Our DFT code gives the force constants, or VASP the forces on displaced atoms, from which our own scripts take them. The scripts impose the crystal's symmetry and the acoustic sum rule, and find the modes."}, "notes": ["Our DFT code calculated the vibrations at Γ by perturbation theory in PBE+D3, for the relaxed crystal."], "structure": {"cell": {"a": 4.698, "b": 5.71, "c": 4.943, "beta": 90.52}, "sites": [["Mg", "2e", 0, 0.1718, 0.25], ["W", "2f", 0.5, 0.6821, 0.25], ["O", "4g", 0.2427, 0.1225, 0.5994], ["O", "4g", 0.2831, 0.3928, 0.0636]], "relaxed_in": "PBE+D3", "starting_structure": "a measured one from the Crystallography Open Database"}, "values": {"lowest_optical_vibration_at_Γ_in_cm⁻¹": 95, "highest_vibration_at_Γ_without_the_longitudinal_shift_in_cm⁻¹": 897}, "notes_on_the_results": {"notes": ["Optical vibrations at Γ in cm⁻¹, each with the element that has the largest share of its kinetic energy: 95 (90% W), 147 (80% W), 180 (51% W), 187 (72% O), 211 (57% O), 237 (77% O), 259 (80% Mg), 261 (83% Mg), 267 (85% O), 276 (46% Mg), 290 (64% O), 294 (71% Mg), 308 (94% O), 327 (94% O), 335 (88% O), 346 (68% Mg), 348 (95% O), 355 (62% Mg), 386 (69% O), 411 (96% O), 433 (97% O), 457 (93% O), 497 (96% O), 500 (97% O), 535 (99% O), 555 (89% O), 661 (96% O), 667 (96% O), 699 (97% O), 767 (89% O), 795 (92% O), 849 (99% O), 897 (96% O). In a polar crystal these are the transverse frequencies.", "Each element's frequency in cm⁻¹, if one of its atoms moved in every primitive cell, all in step, with the other atoms held, as a root mean square over sites and directions: Mg 296, W 251 and O 514. The root mean square of all the frequencies at Γ, with the three acoustic ones as zero, is 449 cm⁻¹."]}, "run_times": {"this_calculation": ["Our DFT code, PBE+D3 DFPT Γ-point phonons with their ground state (12 atoms, 72 k-points): 29 s on 16 vCPUs (Intel Xeon)."]}}